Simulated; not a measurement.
{"formula": "Ag2Zn2Ga5", "space_group": "P-1", "property": "orbital make-up of the electronic states", "method": {"name": "r²SCAN, with Löwdin's projections of the states", "program": "our DFT code", "known_error": "In our tests on 61 crystals, our DFT code and VASP agreed within 0.05 eV on a centre and 1 point on a share nine times in ten, but another choice of orbitals often changes a share by 10 to 60% of itself, and typically moves a centre by 0.1 eV, or by 0.3 for an early metal's d and 0.7 for a metal's p."}, "notes": ["Our DFT code projects the states on free atoms' orbitals, made orthogonal by Löwdin's method, and our own script averages over energy, so counts and shares are approximate.", "A shell's centre is the mean energy of the middle 80% of its filled states, over all its element's atoms, and its marks are the means around their 10% and 90% points. Its count includes its share of the bonds, so a formally empty shell has one too.", "In our tests against measurement (in arXiv:1505.05245 and arXiv:2007.11150), r²SCAN put the d states of Zn and Cd 1.6 to 3.2 eV too high.", "Energies are from the Fermi level, and states are counted down to −12 eV, or −17 for Zn 3d, Ga 4s and Ga 4p. A shell may have gaps between its marks, so its centre is a mean and needn't be a level. Weight in a distant band can pull a mark far out, and the centre too.", "Densities of states are of both spins, and are converged to about 5%, except beside narrow peaks and in dips. Those at the Fermi level are averaged over about 0.1 eV, so beside a steep edge they take in its tail.", "The rest of the states lies in shells that aren't named, such as most elements' outer s, or in no orbital, as between the atoms. Most metals' empty p shells aren't projected on, so their neighbours' counts and shares take in part of that weight."], "caution": "The crystal's structure or ground state is in some doubt; see the notes after the results.", "structure": {"cell": {"a": 4.531, "b": 6.077, "c": 5.971, "alpha": 87.48, "beta": 71.83, "gamma": 92.04}, "sites": [["Ag", "2i", 0.3325, 0.6639, 0.6682], ["Zn", "2i", 0.4236, 0.9486, 0.27], ["Ga", "1a", 0, 0, 0], ["Ga", "2i", 0.0815, 0.2776, 0.595], ["Ga", "2i", 0.2543, 0.3731, 0.0809]], "relaxed_in": "r²SCAN", "starting_structure": "a calculated one from the Alexandria database"}, "values": {"filled_shells": {"Ag 4d": {"electrons_per_atom": 9.7, "centre_eV": -5.67, "lower_mark_eV": -6.8, "upper_mark_eV": -4.4}, "Zn 3d": {"electrons_per_atom": 10.0, "centre_eV": -7.81, "lower_mark_eV": -8.1, "upper_mark_eV": -7.3}, "Ga 4s": {"electrons_per_atom": 1.3, "centre_eV": -6.31, "lower_mark_eV": -9.9, "upper_mark_eV": -1.7}, "Ga 4p": {"electrons_per_atom": 2.3, "centre_eV": -3.85, "lower_mark_eV": -8.5, "upper_mark_eV": -0.7}}, "states_at_the_fermi_level_per_eV_per_atom": 0.26, "mean_states_per_eV_per_atom_in_ranges_from_the_fermi_level": {"−1.5 to 0 eV": 0.29, "−0.3 to 0 eV": 0.26, "0 to 0.3 eV": 0.27, "0 to 1.5 eV": 0.31}, "shares_at_the_fermi_level_percent": {"Ga 4p": 62, "Ga 4s": 16, "Ag 4d": 5, "Zn 3d": 1, "the rest": 16}, "states_at_the_fermi_level_per_eV_per_atom_of_its_element": {"Ag 4d": 0.059, "Zn 3d": 0.008, "Ga 4s": 0.076, "Ga 4p": 0.29}}, "ground_state": {"method": "r²SCAN", "program": "our DFT code", "energy_above_hull_meV_per_atom": 89, "magnetic_order": "none"}, "notes_on_the_results": {"notes": ["Within 1.5 eV of the Fermi level the density of states, per eV and atom and averaged over about 0.1 eV, is highest (0.36) at the upper end of that range. Within 1.5 eV of the Fermi level it is lowest (0.26) at the Fermi level.", "The remaining notes are on the crystal's structure and ground state.", "The crystal's relaxation moved far from the starting structure."]}, "run_times": {"this_property": ["Our DFT code, r²SCAN single point with density of states (9 atoms, 336 k-points, 1,980-point k-mesh for the density of states): 56 s on 16 vCPUs (AMD EPYC)."]}}